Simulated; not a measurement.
{"formula": "Ti2Se3", "space_group": "R-3", "property": "phonon-limited electrical resistivity", "method": {"name": "An attempt at harmonic phonons and their coupling to the electrons by linear response in r²SCAN, without spin–orbit coupling, and then at the Boltzmann equation, whose result our own script scales to the converged plasma energy", "program": "dft", "known_error": "In our tests it gave 0.35 to 1.6 times the measured resistivities of 37 compounds, and typically 0.85 times."}, "notes": ["Spin fluctuations are left out, and if they are strong here they would add to the resistivity.", "The remaining notes are on the crystal's structure and ground state.", "Without a U, r²SCAN can turn an insulating sulfide or selenide with moments into a metal, as r²SCAN did GaV₄S₈ in our tests, though most such metals had no gap in HSE06 either.", "r²SCAN can give a metal moments that are too large, or that the real one lacks, and can choose the wrong order."], "caution": "Some of these results are doubtful; see the notes after them.", "values": {"resistivity_300K_microohm_cm": null}, "structure": {"cell": {"a": 6.298, "c": 17.931}, "sites": [["Ti", "3a", 0, 0, 0], ["Ti", "3b", 0, 0, 0.5], ["Ti", "6c", 0, 0, 0.163], ["Se", "18f", 0.0007, 0.3375, 0.9181]], "relaxed_in": "r²SCAN", "starting_structure": "a calculated one from the Alexandria database"}, "ground_state": {"method": "r²SCAN", "program": "dft", "energy_above_hull_meV_per_atom": 3, "magnetic_order": "ferromagnetic", "kind_of_order_is_decided_in_this_method": false}, "notes_on_the_results": {"notes": ["No value is given. The ground state has moments, which a run in PBEsol didn't keep, and this calculation is of the crystal without them.", "The run's numbers follow all the same. They may be far off.", "The DFT code relaxed the crystal again in r²SCAN, where its volume is 1.0% smaller. Linear response gave its harmonic phonons and their coupling to the electrons, on a mesh that stands for a supercell 13 Å wide. The electrons' smearing of 0.4 eV, with which the phonons were calculated, can hide a weak charge-density wave. For the sums over the Fermi surface, the phonons and their coupling were interpolated onto a much denser mesh.", "By the Boltzmann equation, phonons give a perfect crystal 100 μΩ cm at 300 K, as the inverse of its mean conductivity. It is 70.8 in the plane of a and b, and 603 along c.", "Carriers, in r²SCAN: a plasma energy of 2.35 eV, 0.60 states per eV per atom at the Fermi level, and a root mean square speed of 0.27 × 10⁶ m/s. The plasma energy is a root mean square over directions. It is 2.83 in the plane of a and b, and 0.804 along c.", "Scattering: λ = 0.38, and λ_tr = 0.48 with each collision counted by how much it turns the current. Half of λ_tr comes from phonons under 14.2 meV. The lifetime, by Drude's formula, is 8.80 fs.", "In μΩ cm, the resistivity is 1207 λ_tr over the square of the plasma energy in eV, times 0.96 for how fully 300 K excites the phonons, and times 1.00 for the rest: the current favours the states that scatter least, and the bands change within kT of the Fermi level. With only the temperature and the phonons' excitation changed, as in Ziman's formula, it rises by 0.363% per K at 300 K, and falls to 15.7 μΩ cm at 77 K, where that formula errs high. Half of the resistivity at 77 K comes from phonons under 12.7 meV.", "The mean free path, weighted by the current, is 2.53 nm. That is so short that a real crystal's resistivity would begin to saturate, below this value. A square wire 8 nm wide along b, the best of three directions at right angles, would have 85.4 μΩ cm, if its walls scatter every electron diffusely. Wires in other directions may differ: in our two tests on cubic metals, they gave up to 7% more in NiAl, and about twice as much in ReO₃.", "By Drude's formula, the resistivity is scaled from the plasma energy on the Fermi surface's mesh to the converged one. The mean free path isn't scaled, and its change with the mesh isn't given. With an eighth of the points on the mesh for the Fermi surface, the resistivity comes out 3% lower, and changes by up to 3% along single directions, and the wire's differs by 2%. The full mesh's density of states is within 3% of the converged one. The phonons' own mesh wasn't refined.", "The remaining notes are on the crystal's structure and ground state.", "The magnetic order is undecided, since the lowest states are too close to rank with confidence."]}, "run_times": {"this_property": ["r²SCAN single point (10 atoms, 4×4×4 k-mesh): 8 s on 4 vCPUs (Intel Xeon).", "r²SCAN single point (10 atoms, 448 k-points): 9 s on 16 vCPUs (Intel Xeon).", "r²SCAN relaxation (10 atoms, 6×6×6 k-mesh, 5 steps): 15 s on 16 vCPUs (Intel Xeon).", "r²SCAN DFPT electron–phonon coupling with its ground state, Boltzmann resistivity and Eliashberg equations (10 atoms, 6×6×6 k-mesh, 2×2×2 q-mesh, 14×14×14 fine k- and q-mesh): 18 min on 60 vCPUs (Intel Xeon).", "Together these used 18 vCPU-hours."]}}